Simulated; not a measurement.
{"formula": "ScNiRhAl", "space_group": "F-43m", "property": "optical response and colour of a metal", "method": {"name": "r²SCAN", "program": "dft", "known_error": "In our tests on 21 metals, its reflectance near 633 nm missed the measured one by 4 percentage points in the median, but by 19 to 28 in copper, TiN and AuAl₂, and in an earlier test by 38 in VN."}, "notes": ["The spectrum is that of independent particles, without local fields or spin–orbit coupling. The free electrons' damping isn't calculated, but taken as 0.1 eV. The transitions between bands are smeared by 0.1 eV, and their lifetimes, which would smooth peaks and dips, are left out.", "A reflectance is a flat surface's at normal incidence, and the colour is that of its mirror reflection in daylight. They and ε are means over polarisations. The film is free-standing and has that mean ε, and the sunlight is AM1.5G. The sphere is far smaller than the wavelength, and a value for a range is a mean over photon energy. The dip is the lowest clear local minimum from 390 to 750 nm, and its place is only rough.", "The lowest plasmon is taken as the first energy at which ε₁ rises through zero with an ε₂ under 2, or under 5 if that zero is sharp. The strongest peak of energy loss can lie far higher. Over 8 eV ε₁ often grazes zero, so the plasmon can be many eV wide, and another zero could have counted. Its energy hasn't been tested against measurement."], "caution": "The crystal's structure or ground state is in some doubt; see the notes after the results.", "values": {"unscreened_plasma_energy_of_free_electrons_eV": 5.42, "lowest_plasmon_eV": 15.4, "interband_onset_eV": null, "reflectance_percent": {"450 nm": 41, "550 nm": 39, "633 nm": 41, "650 nm": 45}, "permittivity_at_633_nm": {"ε1": -0.54, "ε2": 8.5}, "dip_in_reflectance": {"wavelength_nm": 600, "reflectance_percent": 35}, "interband_ε2": {"0.5 eV": 30, "0.75 eV": 13, "1 eV": 23, "1.25 eV": 17, "1.5 eV": 18, "2 eV": 8.0, "3 eV": 11, "5 eV": 12}, "plasmonic_quality_−ε1/ε2_at_633_nm": 0.06, "colour_CIELAB": {"L*": 68, "a*": 0, "b*": -3, "C*": 3}, "sunlight_absorbed_by_an_opaque_piece_percent": 45, "daylight_through_a_10_nm_film_percent": 40, "absorption_of_a_small_sphere_in_water_um2_per_um3": {"400 to 700 nm": 18, "700 to 1350 nm": 7.7}, "mean_interband_ε2_from_800_to_2500_nm": 18}, "structure": {"cell": {"a": 6.114}, "sites": [["Sc", "4a", 0, 0, 0], ["Ni", "4c", 0.25, 0.25, 0.25], ["Rh", "4d", 0.75, 0.75, 0.75], ["Al", "4b", 0.5, 0.5, 0.5]], "relaxed_in": "r²SCAN", "starting_structure": "a calculated one from the Open Quantum Materials Database"}, "ground_state": {"method": "r²SCAN", "program": "dft", "energy_above_hull_meV_per_atom": 50, "magnetic_order": "none", "kind_of_order_is_decided_in_this_method": false}, "notes_on_the_results": {"notes": ["The mean ε₁ first rises through zero at 1.98 eV, but with an ε₂ of 8.4 that is too damped to count as a plasmon. The lowest zero that is sharp, or has little loss, is the plasmon at 15.40 eV.", "Up to 8 eV, the mean ε₂ of the transitions between bands has local peaks of 23 at 1.0 eV, 14 at 3.2 eV and 13 at 4.8 eV. It is already over 1 at 0.3 eV, the lowest energy that is looked at, so no onset is given. A clear window, in which it stays under 1 just above the plasmon, is looked for only where the plasmon lies under 5 eV.", "Between 0.5 and 5 eV, a small sphere of it in water absorbs with its most prominent peak at 1.92 eV, where its cross-section for each volume is 22 μm² per μm³ and ε is −1.5 + 8.7i. By 5 eV that cross-section has risen further, to 43. The sphere's plasmon needs ε₁ near −3.5 and a small ε₂.", "The remaining notes are on the crystal's structure and ground state.", "The magnetic order is undecided, since the lowest states are too close to rank with confidence."]}, "run_times": {"this_property": ["r²SCAN single point with independent-particle optics (4 atoms, 1,024 k-points, 60 bands, k·p interpolation between the k-points): 23 s on 4 vCPUs (AMD EPYC)."]}}